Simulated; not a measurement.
{"formula": "SrCa6Ag2", "space_group": "C2/m", "property": "optical response and colour of a metal", "method": {"name": "r²SCAN", "program": "dft", "known_error": "In our tests on 21 metals, its reflectance near 633 nm missed the measured one by 4 percentage points in the median, but by 19 to 28 in copper, TiN and AuAl₂, and in an earlier test by 38 in VN."}, "notes": ["The spectrum is that of independent particles, without local fields or spin–orbit coupling. The free electrons' damping isn't calculated, but taken as 0.1 eV. The transitions between bands are smeared by 0.1 eV, and their lifetimes, which would smooth peaks and dips, are left out.", "A reflectance is a flat surface's at normal incidence, and the colour is that of its mirror reflection in daylight. They and ε are means over polarisations. The film is free-standing and has that mean ε, and the sunlight is AM1.5G. The sphere is far smaller than the wavelength, and a value for a range is a mean over photon energy.", "r²SCAN puts the filled d bands of Ag too high, so any transitions from them begin too low, in a true metal by some tenths of an eV.", "The lowest plasmon is taken as the first energy at which ε₁ rises through zero with an ε₂ under 2, or under 5 if that zero is sharp. The strongest peak of energy loss can lie far higher."], "values": {"unscreened_plasma_energy_of_free_electrons_eV": 3.33, "least_unscreened_plasma_energy_over_polarisations_eV": 3.04, "polarisation_of_plasmon_and_onset": "in the direction in which the crystal conducts best", "lowest_plasmon_eV": 3.92, "interband_onset_eV": null, "width_of_clear_window_above_plasmon_eV": 0.0, "reflectance_percent": {"450 nm": 65, "550 nm": 73, "633 nm": 77, "650 nm": 77}, "permittivity_at_633_nm": {"ε1": -9.3, "ε2": 4.8}, "interband_ε2": {"0.5 eV": 81, "0.75 eV": 39, "1 eV": 21, "1.25 eV": 13, "1.5 eV": 8.6, "2 eV": 4.4, "3 eV": 1.9, "5 eV": 2.5}, "plasmonic_quality_−ε1/ε2_at_633_nm": 1.9, "colour_CIELAB": {"L*": 89, "a*": -1, "b*": 7, "C*": 7}, "sunlight_absorbed_by_an_opaque_piece_percent": 25, "daylight_through_a_10_nm_film_percent": 61, "width_of_hyperbolic_range_eV": 0.0, "absorption_of_a_small_sphere_in_water_um2_per_um3": {"400 to 700 nm": 76, "700 to 1350 nm": 5.3}, "mean_interband_ε2_from_800_to_2500_nm": 27}, "structure": {"cell": {"a": 13.42, "b": 4.132, "c": 12.413, "beta": 106.47}, "sites": [["Sr", "2a", 0, 0, 0], ["Ca", "4i", 0.1552, 0, 0.5501], ["Ca", "4i", 0.2412, 0, 0.8603], ["Ca", "4i", 0.485, 0, 0.7139], ["Ag", "4i", 0.1915, 0, 0.2954]], "relaxed_in": "r²SCAN", "starting_structure": "a calculated one from the Alexandria database"}, "ground_state": {"method": "r²SCAN", "program": "dft", "energy_above_hull_meV_per_atom": 17, "magnetic_order": "none"}, "notes_on_the_results": {"notes": ["The free electrons' plasma energy is 3.33 eV (3.5 at 25° from a, 3.5 at 41° from c and 3.0 along b). The plasmon is given for light polarised in the direction in which the crystal conducts best. With the transitions between bands, the lowest plasmon lies at 3.92 eV, where that polarisation's ε₁ rises through zero and ε₂, with the free electrons' part, is 1.5.", "Up to 8 eV, the mean ε₂ of the transitions between bands has a local peak of 3.2 at 5.5 eV. For light polarised in the direction in which the crystal conducts best, the ε₂ of the transitions between bands is already over 1 at 0.3 eV, the lowest energy that is looked at, so no onset is given. It is over 1 at the plasmon, so no clear window, in which it would stay under 1, opens there.", "Between 0.5 and 5 eV, a small sphere of it in water absorbs with its most prominent peak at 2.89 eV, where its cross-section for each volume is 141 μm² per μm³ and ε is −2.8 + 1.8i for the polarisation that absorbs most. The sphere's plasmon needs ε₁ near −3.5 and a small ε₂.", "From 5.42 eV to 5.95 eV, ε₁ is negative for one polarisation and positive for another, and that is the widest of several such stretches. But to count as hyperbolic it has to be larger in size than ε₂ in both, and no such range is 0.05 eV wide. Within that stretch it comes nearest at 5.62 eV, where ε is −0.63 + 3.2i along b and 0.59 + 3.0i at 37° from c."]}, "run_times": {"this_property": ["r²SCAN single point with independent-particle optics (9 atoms, 225 k-points, 177 bands, k·p interpolation between the k-points): 67 s on 16 vCPUs (AMD EPYC)."]}}